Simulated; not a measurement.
{"formula": "Ba2La2CoTe2O12", "space_group": "R-3", "property": "relaxed structure and formation energy", "method": {"name": "r²SCAN+U (U = 2.3 eV on Co)", "program": "dft", "known_error": "On oxides and halides with a U in our tests, it missed measured formation enthalpies by 0.03 eV per atom and volumes by 1% on average. Its competing phases and elements may have used any of our builds. Put on one zero, their energies agreed within 0.13 meV per atom in nine of ten, but about one magnetic run in fifty ended in another state."}, "notes": ["A learned potential took the relaxation's first steps, and DFT finished it. No distortion of lower symmetry was looked for, except any that an order of spins or orbitals brings, so the crystal may be unstable against one.", "The values with spin–orbit coupling rest on a further run, with no atom moved and the spins started along c. All the others leave it out.", "The hull is built from a list of measured and predicted phases of these elements, in the same method. Most of those were relaxed by a learned potential and then loosely by DFT, which in a few left the potential's cell as it was.", "The energies of the metals with a U, and of O₂, F₂ and Cl₂, each have a shift that is fitted to measured formation enthalpies.", "A label such as O1 counts that element's sites, in the structure's order.", "Our list of phases has no other structure of this formula, so none was compared.", "Its gap is called direct or indirect in the zone of the magnetic cell, which is twice as large as the crystal's primitive cell and folds its bands.", "In our tests on oxides, the gap in r²SCAN with a U missed measured ones by 0.5 eV on average, and was about as often too wide as too narrow.", "r²SCAN+U can choose the wrong magnetic order, or give one to a crystal that really has none."], "caution": "Some of these results are doubtful; see the notes after them.", "values": {"formation_energy_eV_per_atom": -2.52, "energy_above_hull_meV_per_atom": 0, "band_gap_eV": 3.2, "gap_is_direct": false, "least_direct_gap_eV": 3.23, "density_g_per_cm3": 6.71, "volume_Å3_per_atom": 13.79, "magnetic_order": "antiferromagnetic", "kind_of_order_is_decided_in_this_method": true, "net_moment_μB_per_formula_unit": 0.0, "formation_energy_with_spin_orbit_eV_per_atom": -2.513, "band_gap_with_spin_orbit_eV": 3.2, "dimensions_of_bonding": 3, "is_polar": false, "nearest_neighbours_Å": {"Te–O": 1.9, "Co–O": 2.11, "La–O": 2.51, "Ba–O": 2.7}, "neighbours": {"Ba": "12 O at 2.70 to 3.30 Å [distorted BaO₁₂ anticuboctahedron]", "La": "9 O (3 at 2.51, 3 at 2.60 and 3 at 2.74 Å) [3 more O at 3.23 Å]", "Co": "6 O at 2.11 Å [CoO₆ octahedron, angles 82 to 98°]", "Te": "6 O (3 at 1.90 and 3 at 1.97 Å) [TeO₆ octahedron, angles 85 to 97°]", "O1": "1 Te at 1.90 Å, 1 La at 2.60 Å and 3 Ba (1 at 2.70, 1 at 2.82 and 1 at 3.15 Å)", "O2": "1 Te at 1.97 Å, 1 Co at 2.11 Å (Te–O–Co 158°), 2 La at 2.51 and 2.74 Å and 1 Ba at 3.30 Å"}, "shortest_distances_of_other_pairs_Å": {"La–Co": 3.52, "Ba–Te": 3.64, "Ba–Ba": 3.7, "Ba–Co": 3.79}, "lowest_mixture_of_other_formulas": [{"formula": "Ba2CoTeO6", "space_group": "P-3m1", "share_of_atoms": 0.526, "formation_energy_eV_per_atom": -2.221, "structure_is_from": "OQMD"}, {"formula": "La2TeO6", "space_group": "P2_12_12_1", "share_of_atoms": 0.474, "formation_energy_eV_per_atom": -2.84, "structure_is_from": "the Materials Project"}], "energy_above_that_mixture_meV_per_atom": -6}, "measured": ["Measured: saturation moment per atom 0.1105 μB (powder, in a saturating field, 1.3 K, pulsed-field magnetisation)."], "structure": {"cell": {"a": 5.721, "c": 27.725}, "sites": [["Ba", "6c", 0, 0, 0.1367], ["La", "6c", 0, 0, 0.2894], ["Co", "3a", 0, 0, 0], ["Te", "6c", 0, 0, 0.4147], ["O", "18f", -0.0042, 0.4576, 0.8846], ["O", "18f", 0.0289, 0.5768, 0.2958]], "relaxed_in": "r²SCAN+U (U = 2.3 eV on Co)", "before_relaxation": {"source": "a calculated one from the Open Quantum Materials Database", "space_group": "R-3", "cell": {"a": 5.709, "c": 27.496}, "sites": [["Ba", "6c", 0, 0, 0.1356], ["La", "6c", 0, 0, 0.2893], ["Co", "3a", 0, 0, 0], ["Te", "6c", 0, 0, 0.4155], ["O", "18f", 0.0005, 0.4631, 0.8836], ["O", "18f", 0.0261, 0.576, 0.2957]]}}, "notes_on_the_results": {"notes": ["Through its 12 O, Ba shares faces with 3 Ba, 4 La, 1 Co and 3 Te, and corners with 6 Ba, 3 La and 3 Te. Through its 9 O, La shares faces with 4 Ba and 1 Te, edges with 3 La, 3 Co and 3 Te, and corners with 3 Ba. Through its 6 O, Co shares faces with 2 Ba, edges with 6 La, and corners with 6 Te. Through its 6 O, Te shares faces with 3 Ba and 1 La, edges with 3 La, and corners with 3 Ba and 3 Co.", "The formation energy is relative to bcc Ba, double hcp La, Co's fitted energy, trigonal Te and O₂'s fitted energy.", "The relaxed crystal is itself among the listed phases, one from our own calculations.", "Occupations of the d shells' natural orbitals, out of 1 for each spin, with U = 2.3 eV on Co: Co, majority 1.00 × 3, 0.99 × 2 and minority 0.99 × 2, 0.11 × 2, 0.04.", "The electrons with a U may settle in several states, and this is the lowest that a search found in this cell."]}, "run_times": {"relaxation_and_ground_state": ["r²SCAN+U single point, 5 runs (19 atoms, 32 k-points): from 10 s (light settings) to 20 s (spin-polarised) on 4 vCPUs (AMD EPYC), summing to 70 s.", "r²SCAN+U single point, 8 runs (spin-polarised): from 9 s (38 atoms, 12 k-points, light settings) to 53 s (38 atoms, 100 k-points) on 16 vCPUs, summing to 2.5 min.", "r²SCAN+U search for the lowest filling of the orbitals, 2 runs (spin-polarised, light settings): 45 s (38 atoms, 6 k-points) and 73 s (19 atoms, 16 k-points) on 4 vCPUs (AMD EPYC).", "r²SCAN+U relaxation (19 atoms, 32 k-points, spin-polarised, 7 steps): 14 s on 16 vCPUs (AMD EPYC).", "r²SCAN+U single point with band energies, 3 runs (38 atoms, spin-polarised): from 21 s (12 k-points, bands at 11 k-points) to 95 s (100 k-points, bands at 84 k-points) on 16 vCPUs (AMD EPYC), summing to 2.8 min.", "r²SCAN+U+SOC single point with band energies (38 atoms, 12 k-points, bands at 11 k-points): 4.8 min on 16 vCPUs (AMD EPYC).", "Together these used 2.9 vCPU-hours."]}}